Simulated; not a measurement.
{"formula": "Ta2Nb6W", "space_group": "P-1", "property": "orbital make-up of the electronic states", "method": {"name": "r²SCAN, with Löwdin's projections of the states", "program": "our DFT code", "known_error": "In our tests on 61 crystals, our DFT code and VASP agreed within 0.05 eV on a centre and 1 point on a share nine times in ten, but another choice of orbitals often changes a share by 10 to 60% of itself, and typically moves a centre by 0.1 eV, or by 0.3 for an early metal's d and 0.7 for a metal's p."}, "notes": ["Our DFT code projects the states on free atoms' orbitals, made orthogonal by Löwdin's method, and our own script averages over energy, so counts and shares are approximate.", "A shell's centre is the mean energy of the middle 80% of its filled states, over all its element's atoms, and its marks are the means around their 10% and 90% points. Its count includes its share of the bonds, so a formally empty shell has one too.", "Energies are from the Fermi level, and states are counted down to −17 eV. A shell may have gaps between its marks, so its centre is a mean and needn't be a level. Weight in a distant band can pull a mark far out, and the centre too.", "Densities of states are of both spins, and are converged to about 5%, except beside narrow peaks and in dips. Those at the Fermi level are averaged over about 0.1 eV, so beside a steep edge they take in its tail.", "The rest of the states lies in shells that aren't named, such as most elements' outer s, or in no orbital, as between the atoms. Most metals' empty p shells aren't projected on, so their neighbours' counts and shares take in part of that weight.", "These states are calculated without spin–orbit coupling, which would split Ta 5d and W 5d."], "structure": {"cell": {"a": 2.85, "b": 7.148, "c": 8.06, "alpha": 79.01, "beta": 90.07, "gamma": 82.2}, "sites": [["Ta", "2i", 0.1212, 0.6663, 0.555], ["Nb", "2i", 0.225, 0.3301, 0.1099], ["Nb", "2i", 0.3446, 0.9987, 0.6701], ["Nb", "2i", 0.4373, 0.6723, 0.2196], ["W", "1a", 0, 0, 0]], "relaxed_in": "r²SCAN", "starting_structure": "a calculated one from the Alexandria database"}, "values": {"filled_shells": {"Ta 5d": {"electrons_per_atom": 3.9, "centre_eV": -1.67, "lower_mark_eV": -3.4, "upper_mark_eV": -0.3}, "Nb 4d": {"electrons_per_atom": 4.3, "centre_eV": -1.73, "lower_mark_eV": -3.6, "upper_mark_eV": -0.3}, "W 5d": {"electrons_per_atom": 4.9, "centre_eV": -1.99, "lower_mark_eV": -3.6, "upper_mark_eV": -0.5}}, "states_at_the_fermi_level_per_eV_per_atom": 1.17, "mean_states_per_eV_per_atom_in_ranges_from_the_fermi_level": {"−1.5 to 0 eV": 1.42, "−0.3 to 0 eV": 1.45, "0 to 0.3 eV": 1.04, "0 to 1.5 eV": 0.58}, "shares_at_the_fermi_level_percent": {"Nb 4d": 58, "Ta 5d": 20, "W 5d": 7, "the rest": 15}, "states_at_the_fermi_level_per_eV_per_atom_of_its_element": {"Ta 5d": 1.08, "Nb 4d": 1.02, "W 5d": 0.69}}, "ground_state": {"method": "r²SCAN", "program": "our DFT code", "energy_above_hull_meV_per_atom": 22, "magnetic_order": "none"}, "notes_on_the_results": {"notes": ["Within 1.5 eV of the Fermi level the density of states, per eV and atom and averaged over about 0.1 eV, is highest (1.75) at the lower end of that range. Within 1.5 eV of the Fermi level it is lowest (0.40) at +1.30 eV."]}, "run_times": {"this_property": ["Our DFT code, r²SCAN single point with density of states (9 atoms, 325 k-points, 2,070-point k-mesh for the density of states): 56 s on 16 vCPUs (AMD EPYC)."]}}